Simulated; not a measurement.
{"formula": "UV2Se6", "space_group": "C2/m", "property": "Bader charges", "method": {"name": "r²SCAN+rVV10, with Bader's analysis of the density", "program": "our DFT code", "known_error": "In our tests on over 100 crystals, our DFT code's and VASP's mean charges of an element differed by 0.01 e in the median, and by about 0.3 e at most, in perchlorates, where our DFT code's match a calculation with all the electrons."}, "notes": ["Sites are numbered by element in the order of the structure's list, and are given only where an element's atoms differ by 0.05 e or more.", "A Bader charge is not an oxidation state: in a salt it's usually smaller, and in an alloy it also counts how the atoms share the space.", "Our own script averages the atoms' charges, and gives any maximum of the density on a bond between two like atoms of a non-metal or metalloid to those atoms.", "Electrons between the atoms, as in an electride, count as an atom's unless the density has a maximum there.", "The values leave out spin–orbit coupling.", "The remaining notes are on the crystal's structure and ground state.", "A partly filled 5f shell has several states in r²SCAN, and a calculation can end in one that is up to 0.1 eV per atom above the lowest, with another gap and another ranking of the magnetic orders.", "The ground state's moments on uranium are the spins alone, without the orbital moments that spin–orbit coupling brings. The real moments on uranium, and their order, may be quite different, or they may vanish.", "r²SCAN puts the filled 5f levels of uranium too high and the empty ones too low, which can close a gap, and then makes its magnetic order unreliable.", "Without a U, r²SCAN+rVV10 can turn an insulating sulfide or selenide with moments into a metal, as r²SCAN did GaV₄S₈ in our tests, though most such metals had no gap in HSE06 either.", "r²SCAN+rVV10 can give a metal moments that are too large, or that the real one lacks, and can choose the wrong order."], "caution": "The crystal's structure or ground state is in some doubt; see the notes after the results.", "values": {"mean_charges_e": {"U": 1.94, "V": 1.42, "Se": -0.79}, "charges_of_unlike_sites_e": {"Se1": -0.8, "Se2": -0.74, "Se3": -0.84}, "mean_basin_volumes_Å3": {"U": 19.2, "V": 10.4, "Se": 30.0}}, "structure": {"cell": {"a": 15.911, "b": 3.78, "c": 7.614, "beta": 106.12}, "sites": [["U", "2a", 0, 0, 0], ["V", "4i", 0.3211, 0, 0.6448], ["Se", "4i", 0.1778, 0, 0.1196], ["Se", "4i", 0.1648, 0, 0.5692], ["Se", "4i", 0.4945, 0, 0.7343]], "relaxed_in": "r²SCAN+rVV10", "starting_structure": "a calculated one from the Alexandria database"}, "ground_state": {"method": "r²SCAN+rVV10", "program": "our DFT code", "energy_above_hull_meV_per_atom": 88, "magnetic_order": "ferromagnetic", "kind_of_order_is_decided_in_this_method": false}, "notes_on_the_results": {"notes": ["The remaining notes are on the crystal's structure and ground state.", "The magnetic order is undecided, since the lowest states are too close to rank with confidence."]}, "run_times": {"this_property": ["Our DFT code, r²SCAN+rVV10 single point with Bader charges (9 atoms, 480 k-points, spin-polarised): 1.7 min on 16 vCPUs (Intel Xeon)."]}}